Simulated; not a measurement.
{"formula": "Hf2Nb4C3P3", "space_group": "C2/c", "property": "orbital make-up of the electronic states", "method": {"name": "r²SCAN, with Löwdin's projections of the states", "program": "our DFT code", "known_error": "In our tests on 61 crystals, our DFT code and VASP agreed within 0.05 eV on a centre and 1 point on a share nine times in ten, but another choice of orbitals often changes a share by 10 to 60% of itself, and typically moves a centre by 0.1 eV, or by 0.3 for an early metal's d and 0.7 for a metal's p."}, "notes": ["Our DFT code projects the states on free atoms' orbitals, made orthogonal by Löwdin's method, and our own script averages over energy, so counts and shares are approximate.", "A shell's centre is the mean energy of the middle 80% of its filled states, over all its element's atoms, and its marks are the means around their 10% and 90% points. Its count includes its share of the bonds, so a formally empty shell has one too.", "Energies are from the Fermi level, and states are counted down to −17 eV. A shell may have gaps between its marks, so its centre is a mean and needn't be a level. Weight in a distant band can pull a mark far out, and the centre too.", "Densities of states are of both spins, and are converged to about 5%, except beside narrow peaks and in dips. Those at the Fermi level are averaged over about 0.1 eV, so beside a steep edge they take in its tail.", "The rest of the states lies in shells that aren't named, such as most elements' outer s, or in no orbital, as between the atoms. Most metals' empty p shells aren't projected on, so their neighbours' counts and shares take in part of that weight.", "These states are calculated without spin–orbit coupling, which would split Hf 5d."], "structure": {"cell": {"a": 9.993, "b": 5.778, "c": 12.169, "beta": 105.87}, "sites": [["Hf", "8f", 0.048, 0.0829, 0.8949], ["Nb", "8f", 0.1162, 0.4164, 0.0989], ["Nb", "8f", 0.2173, 0.4167, 0.4011], ["C", "4c", 0.25, 0.25, 0], ["C", "8f", 0.0829, 0.2486, 0.5], ["P", "4e", 0, 0.5749, 0.25], ["P", "8f", 0.1711, 0.088, 0.25]], "relaxed_in": "r²SCAN", "starting_structure": "a calculated one from the Open Quantum Materials Database"}, "values": {"filled_shells": {"Hf 5d": {"electrons_per_atom": 3.0, "centre_eV": null, "lower_mark_eV": null, "upper_mark_eV": -1.0}, "Nb 4d": {"electrons_per_atom": 4.1, "centre_eV": -3.68, "lower_mark_eV": null, "upper_mark_eV": -0.9}, "C 2p": {"electrons_per_atom": 3.2, "centre_eV": -4.31, "lower_mark_eV": -6.0, "upper_mark_eV": -2.7}, "P 3p": {"electrons_per_atom": 3.7, "centre_eV": -3.94, "lower_mark_eV": -6.2, "upper_mark_eV": -1.6}}, "states_at_the_fermi_level_per_eV_per_atom": 0.25, "mean_states_per_eV_per_atom_in_ranges_from_the_fermi_level": {"−1.5 to 0 eV": 0.33, "−0.3 to 0 eV": 0.23, "0 to 0.3 eV": 0.29, "0 to 1.5 eV": 0.41}, "shares_at_the_fermi_level_percent": {"Nb 4d": 65, "Hf 5d": 17, "P 3p": 8, "C 2p": 6, "the rest": 4}, "states_at_the_fermi_level_per_eV_per_atom_of_its_element": {"Hf 5d": 0.26, "Nb 4d": 0.49, "C 2p": 0.062, "P 3p": 0.082}}, "ground_state": {"method": "r²SCAN", "program": "our DFT code", "energy_above_hull_meV_per_atom": 18, "magnetic_order": "none"}, "notes_on_the_results": {"notes": ["Part of Hf 5d lies far down, among the s bands, which pull its lower mark down to −10.4 eV, and can pull its centre too, which comes out at −4.11 eV, so neither is given as a value.", "Part of Nb 4d lies far down, among the s bands, which pull its lower mark down to −8.9 eV, so that isn't given as a value.", "Within 1.5 eV of the Fermi level the density of states, per eV and atom and averaged over about 0.1 eV, is highest (0.66) at the upper end of that range. Within 1.5 eV of the Fermi level it is lowest (0.14) at −0.45 eV."]}, "run_times": {"this_property": ["Our DFT code, r²SCAN single point with density of states (24 atoms, 147 k-points, 1,014-point k-mesh for the density of states): 3.4 min on 16 vCPUs (Intel Xeon)."]}}